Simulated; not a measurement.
{"formula": "NaBr", "space_group": "Fm-3m", "property": "the elastic constants, and the bulk, shear and Young's moduli", "method": {"name": "small strains, starting from the crystal as relaxed in LDA", "program": "our DFT code", "run_in": "LDA", "as_run": ["Our DFT code strained the relaxed crystal, in LDA."], "in_general": "The cell is strained slightly along each independent direction, its atoms are relaxed, and the elastic constants are read from the stresses, in the ground state's own method and magnetic order. The moduli are Hill's means for a dense polycrystal at 0 K. They say how a perfect crystal gives at first, and nothing of when it yields or breaks. Our DFT code, VASP or ABINIT gives the forces and stresses, and our own scripts fit the constants to them. Outside our DFT code they also relax the atoms, and they correct VASP's stress for its cutoff."}, "notes": ["Our DFT code strained the relaxed crystal, in LDA."], "structure": {"cell": {"a": 5.783}, "sites": [["Na", "4a", 0, 0, 0], ["Br", "4b", 0.5, 0.5, 0.5]], "relaxed_in": "LDA", "starting_structure": "a measured one from the Crystallography Open Database"}, "values": {"bulk_modulus_in_GPa": 27, "shear_modulus_in_GPa": 14, "Young's_modulus_in_GPa": 36}, "notes_on_the_results": {"notes": ["Elastic constants in GPa (atoms relaxed under strains of about 1%): C₁₁ = 57.6, C₁₂ = 11.1, C₄₄ = 10.2.", "A polycrystal, by Hill's mean: bulk modulus 26.6 GPa, shear modulus 14.3 GPa, Young's modulus 36.3 GPa, Poisson's ratio 0.27."]}, "run_times": {"this_calculation": ["Our DFT code, LDA relaxation in a fixed cell for the elastic constants, 2 runs (2 atoms, 7×7×7 k-mesh, 1 step): 1 s each on 4 vCPUs (Intel Xeon)."]}}